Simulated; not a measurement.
{"formula": "Bi3InSn2Se8", "space_group": "C2/m", "property": "point defect", "of": {"defect": "interstitial H"}, "method": {"name": "HSE06 supercell at one k-point, with the atoms held where r²SCAN+rVV10 left them after a search in PBEsol, and corrected for its size", "program": "VASP 6.6.1, with our DFT code for the band gap and the permittivities, and pydefect 0.10.1 for the correction", "known_error": "Hydrogen's levels were 0.09 eV from measured ones on average in eight semiconductors."}, "notes": ["Charges from +1 to −1 were calculated, in a supercell of 70 atoms whose images lie 12.4 Å apart. There, at one mean-value k-point, away from Γ, VASP relaxed twelve defect structures with PBEsol, and then, with r²SCAN+rVV10, the best at each charge that the defect held. A relaxation stops, often at its first step in the second functional, once it is predicted to gain under 4 meV more in the first or 8 meV in the second, and that gain is counted. One that runs out of steps may have up to 50 meV left. The size correction (after Kumagai and Oba) uses a static permittivity of 26 to 69 by axis.", "Only its likeliest places were calculated, so a lower one may have been missed. Only the nearest neighbours are listed, so longer bonds may be left out.", "A shallow level's depth isn't the hybrid's own, since the model takes its mass and permittivity from the study in r²SCAN.", "The remaining notes are on the crystal's structure and ground state.", "Without spin–orbit coupling, the gap in r²SCAN+rVV10 of a compound of Pb, Bi or Po can be far wider than the real one, as it is in PbTe and Bi₂Te₃.", "With spin–orbit coupling a gap in r²SCAN+rVV10 is usually too narrow, so it needn't be nearer the real one than the gap without."], "caution": "Some of these results are doubtful; see the notes after them.", "structure": {"cell": {"a": 13.636, "b": 4.123, "c": 15.429, "beta": 114.09}, "sites": [["Bi", "2a", 0, 0, 0], ["Bi", "4i", 0.3495, 0, 0.1396], ["In", "2d", 0, 0.5, 0.5], ["Sn", "4i", 0.2819, 0, 0.6428], ["Se", "4i", 0.0028, 0, 0.1918], ["Se", "4i", 0.1184, 0, 0.4648], ["Se", "4i", 0.3354, 0, 0.9365], ["Se", "4i", 0.3397, 0, 0.3209]], "relaxed_in": "r²SCAN+rVV10", "starting_structure": "a calculated one from the Open Quantum Materials Database"}, "values": {"host_band_gap_eV": 0.65, "stable_charges": [1, 0], "transition_levels": [{"charges": "+1/0", "above_valence_band_eV": 0.65, "below_conduction_band_eV": 0.0, "kind": "shallow donor"}]}, "ground_state": {"method": "r²SCAN+rVV10", "program": "our DFT code", "energy_above_hull_meV_per_atom": 8, "magnetic_order": "none"}, "notes_on_the_results": {"notes": ["VASP then ran HSE06 on three of the defect's structures and on the perfect cell, with the atoms held. Those are the states that were stable in r²SCAN or might become so, and the hybrid hasn't tested any other charge. The valence-band top is the perfect cell's highest level, moved by r²SCAN's step from its k-point to the true top, and the gap of 0.7 eV is HSE06's by our DFT code. Spin–orbit coupling is left out, and may narrow that gap by up to about 1 eV.", "As the Fermi level rises through the gap, the defect's charge goes from +1 to 0. (+1/0) is shallow: no deeper state of its electron was found, and a hydrogen-like model with a calculated band mass of 0.18 free-electron masses binds it by under 0.01 eV. No negative state was found to be stable in the gap (though the crossing (+1/−1) lies only 0.27 eV inside the conduction band).", "Counting from the valence-band top, the study from r²SCAN+rVV10's energies, in the same gap, has (+1/0) shallow, under 0.01 eV from the conduction-band bottom by a hydrogen-like model.", "At a charge of +1, it has 1 Se at 1.48 Å.", "In HSE06 some of the charge is in a band at a charge of 0, so that state is left out.", "These further numbers aren't settled. A state at a charge of 0 isn't counted, since some of the charge is in a band. If it is counted, then by HSE06's own states, at +1, 0 and −1, (+1/0) lies 0.57 eV inside the conduction band. The energy of so spread an electron depends on the cell. At its one k-point, the perfect crystal's lowest empty level lies 0.64 eV above the conduction-band bottom, and the electron gains up to 0.07 eV by exchange with itself.", "The remaining notes are on the crystal's structure and ground state.", "Spin–orbit coupling takes the ground state's density of states at the Fermi level from 0.00 to 0.03 per eV per atom."]}, "run_times": {"this_property": ["Our DFT code, r²SCAN single point (14 atoms, 36 k-points): 12 s on 4 vCPUs (AMD EPYC).", "Our DFT code, r²SCAN single point (14 atoms, 135 k-points): 10 s on 16 vCPUs (Intel Xeon).", "Our DFT code, r²SCAN single point with band energies, 3 runs (14 atoms, 80 k-points): from 26 s (bands at 10 k-points) to 75 s (bands at 98 k-points) on 4 vCPUs (Intel Xeon), summing to 2.2 min.", "Our DFT code, r²SCAN single point with band energies, 3 runs (14 atoms): from 7 s (64 k-points, bands at 4 k-points) to 15 s (80 k-points, bands at 10 k-points) on 16 vCPUs, summing to 32 s.", "Our DFT code, HSE06 single point with band energies (14 atoms, 40 k-points, bands at 4 k-points): 3.2 min on 32 vCPUs (AMD EPYC).", "Our DFT code, r²SCAN DFPT Γ-point phonons, permittivity and Born charges with their ground state (14 atoms, 135 k-points, 270-point k-mesh for the density and further k-points of its own for the field's response): 5.9 min on 16 vCPUs (AMD EPYC).", "pydefect, finite-size charge corrections, 14 runs: 2 to 3 s each on 4 vCPUs (AMD EPYC), summing to 30 s.", "Its runs, timed or not, include those on the perfect crystal, and the semilocal search for the defect's structures."]}}